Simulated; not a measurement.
{"formula": "CaLu2O4", "space_group": "Fd-3m", "property": "electric field gradients and quadrupole couplings", "method": {"name": "r²SCAN", "program": "dft", "known_error": "In our tests on 74 crystals, 83 quadrupole couplings of various elements lay typically 10% from the measured ones, and within 25% four times in five, though small ones can be far off."}, "notes": ["The gradients are for atoms at rest. Vzz is the tensor's principal value of largest size. A coupling is the size of eQVzz/h, for the isotope's tabulated quadrupole moment Q (Stone, IAEA, INDC(NDS)-0833, 2021).", "Spin–orbit coupling is left out, which can move the gradients at and beside Lu. In our tests it moved some heavy elements' by next to nothing, and Bi's in Bi₂Se₃ by over half.", "The remaining notes are on the crystal's structure and ground state.", "The gap in r²SCAN is typically 20 to 30% too narrow, by our tests."], "structure": {"origin_choice": 2, "cell": {"a": 9.426}, "sites": [["Ca", "8a", 0.125, 0.125, 0.125], ["Lu", "16d", 0.5, 0.5, 0.5], ["O", "32e", 0.2638, 0.2638, 0.2638]], "relaxed_in": "r²SCAN", "starting_structure": "a calculated one from the Open Quantum Materials Database"}, "values": {"sites": {"Ca": {"Vzz_1e21_V_per_m2": 0.0}, "Lu": {"Vzz_1e21_V_per_m2": -14.9, "asymmetry": 0.0, "isotope": "175Lu", "quadrupole_coupling_size_MHz": 1255, "highest_NQR_line_MHz": 269}, "O": {"Vzz_1e21_V_per_m2": -1.01, "asymmetry": 0.0, "Vzz_axis": "along ⟨111⟩ (towards a neighbouring Ca)", "isotope": "17O", "quadrupole_coupling_size_MHz": 0.625, "highest_NQR_line_MHz": 0.188}}}, "ground_state": {"method": "r²SCAN", "program": "dft", "energy_above_hull_meV_per_atom": 36, "magnetic_order": "none"}, "notes_on_the_results": {"notes": ["Among the atoms of O, Vzz lies along 4 different directions.", "By Löwdin's projections, O's p orbital along the axis of Vzz holds 1.68 electrons, and the two across it 1.67 each on average. These counts move charge from anions to cations, so they compare only between sites with like neighbours, and to about 0.03 electron. In our tests an imbalance of under 0.2 electron followed the gradient poorly."]}, "run_times": {"this_property": ["r²SCAN single point with electric field gradients (14 atoms, 6×6×6 k-mesh): 9 s on 4 vCPUs (AMD EPYC).", "r²SCAN single point (14 atoms, 6×6×6 k-mesh): 11 s on 4 vCPUs (AMD EPYC).", "Together these used 80 vCPU-seconds."]}}